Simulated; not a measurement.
{"formula": "Nd3Ir4Sn13", "space_group": "Pm-3n", "property": "Mössbauer parameters", "of": {"nucleus": "119Sn"}, "method": {"name": "r²SCAN", "program": "our DFT code", "known_error": "In our tests its isomer shifts missed 27 measured ones by 0.12 mm/s on average, and its splittings were typically a quarter off, and too large for tin(II)."}, "notes": ["The parameters are for atoms at rest. Velocities are for the γ ray of 23.87 keV. The splitting has the sign of eQVzz, for the excited level's tabulated quadrupole moment Q of −132 mb (Stone, IAEA, INDC(NDS)-0833, 2021). A site's number counts its element's sites in the structure's order.", "The isomer shift is against CaSnO₃ or SnO₂, from the density at the nucleus by a straight line that is fitted to the measured shifts of 27 sites. How well it ranks similar crystals hasn't been tested. Any hyperfine field from the 4f moments of Nd is left out.", "Spin–orbit coupling is left out, which can move the gradients at and beside Ir and Sn. In our tests it moved some heavy elements' by next to nothing, and Bi's in Bi₂Se₃ by over half.", "The remaining notes are on the crystal's structure and ground state.", "Nd is calculated as trivalent, with its 4f electrons held in the core, so their moment and levels are left out. Its PAW file is pslibrary's, regenerated with an added f projector that was set by agreement with VASP.", "The ground state's values with spin–orbit coupling are our DFT code's without it, plus the changes that VASP finds in r²SCAN, since our DFT code can't add it with our PAW files that hold 4f electrons in the core."], "values": {"sites": {"Sn1": {"isomer_shift_mm_per_s": 2.6, "quadrupole_splitting_mm_per_s": 0}, "Sn2": {"isomer_shift_mm_per_s": 2.01, "quadrupole_splitting_mm_per_s": -1.91, "Vzz_1e21_V_per_m2": 21.6, "asymmetry": 0.65, "Vzz_axis": "at 90° to its shortest bond (to Ir)"}}, "mean_isomer_shift_mm_per_s": 2.06}, "structure": {"cell": {"a": 9.763}, "sites": [["Nd", "6c", 0.25, 0, 0.5], ["Ir", "8e", 0.25, 0.25, 0.25], ["Sn", "2a", 0, 0, 0], ["Sn", "24k", 0, 0.1522, 0.3061]], "relaxed_in": "r²SCAN", "starting_structure": "a calculated one from the Materials Project"}, "ground_state": {"method": "r²SCAN", "program": "our DFT code", "energy_above_hull_meV_per_atom": 0, "magnetic_order_without_4f_moments": "none"}, "notes_on_the_results": {"notes": ["By Löwdin's projections, Sn1's valence shell holds 1.62 s and 2.44 p electrons; Sn2's valence shell holds 1.45 s and 2.63 p electrons, of which the p orbital along the axis of Vzz holds 0.74 electrons, and the two across it 0.95 each on average. These counts move charge from anions to cations, so they compare only between sites with like neighbours, and to about 0.03 electron. In our tests such counts followed large changes of a gradient, but not always those of about 10%. In a few test crystals an s electron was worth about +3.6 mm/s of shift, and a p electron −0.4."]}, "run_times": {"this_property": ["Our DFT code, r²SCAN single point with electric field gradients, 2 runs (40 atoms): 21 s (108 k-points) and 24 s (54 k-points) on 16 vCPUs (Intel Xeon).", "Our DFT code, r²SCAN single point (40 atoms, 5×5×5 k-mesh): 33 s on 16 vCPUs (Intel Xeon).", "Together these used 21 vCPU-minutes."]}}